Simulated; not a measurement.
{"material": "amorphous Al₇₆Hf₂₄ oxide", "family": "amorphous high-κ oxides", "design": {"base": "Al", "second": "Hf", "second_percent": 24, "third": null, "third_percent": 0, "fourth": null, "fourth_percent": 0, "nitrogen": 0}, "nominal_atomic_percent": {"Al": 29.01, "Hf": 9.16, "O": 61.83}, "method": "One cell of this glass, which learned potentials quenched from the melt and DFT then relaxed. One cell's values scatter about the glass's. Springs kept the hot anions from pairing. So fast a quench leaves more disorder than a real glass has, and the composition may really crystallise or unmix. VASP then calculated the cells in r²SCAN+rVV10 at one k-point, without spin. A cell counts as relaxed if no force is over 0.15 eV/Å. A learned potential proposes how the ions follow a strain or a field, and directions in which it slides are pinned. That can leave one cell's modulus a fifth too high. The moduli are Voigt's averages, an upper bound. Neighbours are counted within 1.32 times the cation's usual distance to its three nearest anions, and their means are over the cations. The mean bond length averages each kind of bond's median. The formation energy is from the elements' crystals and molecules, whose runs had their own cutoff and k-meshes, with no correction. The electrons' responses are plain r²SCAN's. The spectrum is of independent electrons on a finer mesh, with the empty bands raised by HSE06's shift. Tauc's line is fitted where α is 30,000 to 200,000 per cm, and no gap is given where it ends well below the cells' lowest transitions. The index is at 633 nm, from ε∞ in a finite field, with that spectrum's dispersion.", "check_against_measurements": {"summary": "Against measurements on dense films and bulk glasses of oxides and oxynitrides, this method's mean error, and its root-mean-square error in a change, were: density 1% low and 5% (45 cases); Young's modulus 18% low and 21% (29 cases); index 1% high and 3% (34 cases); dielectric constant κ 3% low and 37% (76 cases); Tauc gap 13% low and 23% (31 cases, and 1 with no value). Over amorphous materials of all sorts, they were 1% high and 2% for 50 bond lengths, and 1% high and 13% for 53 coordination numbers. No formation energy or thermal conductivity was compared.", "properties": {"density": {"bar": "met", "least_change_taken_as_resolved": "12%"}, "Young's modulus": {"bar": "missed, with an error in a change of 21% (23% among films), against a bar of 11% and 64% for predicting no change", "least_change_taken_as_resolved": "26%"}, "refractive index": {"bar": "missed, with an error in a change of 4.1% among films, against a bar of 3.5% and 19% for predicting no change", "least_change_taken_as_resolved": "7%"}, "dielectric constant κ": {"bar": "missed, with an error in a change of 37% (45% among films), against a bar of 15% and 90% for predicting no change", "least_change_taken_as_resolved": "57%"}, "Tauc gap": {"bar": "missed, with an error in a change of 23%, against a bar of 9% and 39% for predicting no change", "least_change_taken_as_resolved": "26%"}, "mean bond length": {"bar": "missed, with an error in a change of 2.7% among films, against a bar of 2% and 22% for predicting no change", "least_change_taken_as_resolved": "4%"}, "mean coordination number": {"bar": "missed, with an error in a change of 13% (15% among films), against a bar of 10% and 69% for predicting no change", "least_change_taken_as_resolved": "17%"}}}, "atoms_in_the_cell": {"Al": 30, "Hf": 9, "O": 63}, "density_g_per_cm3": 5.013, "youngs_modulus_gpa": 147.761, "mean_coordination": 4.923, "mean_bond_length_angstrom": 1.898, "formation_energy_ev_per_atom": -3.352, "static_dielectric_constant": 11.939, "refractive_index": 1.795, "tauc_gap_ev": 6.049, "bulk_modulus_gpa": 120.649, "shear_modulus_gpa": 57.012, "electronic_dielectric_constant": 3.161, "hse06_gap_between_levels_at_gamma_ev": 5.561, "failures": [], "structure_from_the_learned_potential": {"cubic_cell_side_angstrom": 10.433, "positions_angstrom": {"Al": [[1.918, 10.361, 5.485], [7.379, 6.88, 0.585], [1.814, 1.877, 7.187], [8.157, 1.542, 10.066], [9.564, 3.846, 3.742], [2.961, 7.222, 1.673], [4.252, 8.156, 6.73], [10.032, 5.405, 6.396], [5.844, 6.406, 2.821], [8.971, 4.797, 9.288], [9.426, 0.861, 2.027], [4.964, 8.413, 10.078], [7.172, 2.502, 3.235], [9.295, 8.439, 6.295], [7.758, 8.867, 3.355], [4.037, 1.879, 3.923], [8.28, 6.345, 4.514], [5.262, 4.143, 1.74], [1.874, 4.524, 4.446], [6.824, 6.694, 7.859], [1.136, 5.628, 9.23], [6.247, 4.673, 4.827], [0.494, 2.493, 10.022], [0.514, 9.19, 2.965], [0.462, 6.058, 2.589], [1.877, 4.078, 1.265], [9.929, 7.565, 0.313], [1.89, 7.288, 5.359], [7.69, 9.136, 9.066], [4.114, 5.37, 10.008]], "Hf": [[5.643, 0.814, 0.814], [9.466, 0.978, 7.132], [1.627, 8.925, 8.444], [4.306, 9.242, 3.382], [2.4, 0.448, 1.118], [4.537, 0.373, 8.294], [3.878, 4.776, 7.159], [6.653, 3.259, 8.059], [6.546, 0.54, 5.783]], "O": [[3.934, 7.032, 0.18], [6.172, 5.564, 1.17], [4.114, 0.958, 2.352], [2.6, 0.221, 7.276], [1.757, 5.96, 1.26], [6.054, 9.86, 9.456], [9.162, 9.786, 2.913], [0.79, 0.434, 2.365], [2.46, 8.904, 2.187], [1.857, 2.352, 0.731], [3.403, 0.381, 4.645], [5.005, 9.315, 1.236], [3.704, 4.286, 0.952], [8.34, 5.598, 6.076], [3.024, 3.028, 7.245], [0.809, 4.148, 2.749], [8.005, 8.046, 7.621], [8.608, 8.027, 4.665], [2.474, 7.83, 6.996], [6.53, 6.386, 4.45], [6.394, 7.378, 9.575], [8.572, 3.096, 9.213], [8.502, 8.476, 0.041], [7.682, 3.906, 4.155], [5.197, 4.681, 3.381], [0.74, 7.352, 9.508], [6.152, 2.674, 1.804], [8.949, 2.223, 3.084], [0.607, 4.258, 10.273], [0.047, 7.726, 1.974], [5.376, 9.59, 6.717], [1.479, 9.995, 10.085], [10.283, 5.145, 8.108], [2.563, 5.485, 5.845], [8.396, 10.146, 5.965], [3.831, 8.87, 8.734], [8.496, 0.292, 8.796], [7.896, 2.13, 6.649], [2.99, 3.213, 4.097], [5.661, 4.158, 6.354], [0.142, 7.051, 6.088], [6.269, 9.676, 3.963], [7.479, 5.179, 8.438], [5.178, 6.72, 7.18], [6.405, 1.961, 9.637], [1.673, 6.342, 3.815], [4.343, 7.254, 2.758], [0.536, 1.957, 8.361], [7.637, 0.675, 1.201], [0.193, 4.172, 5.218], [5.868, 1.864, 4.32], [1.141, 9.017, 4.646], [2.783, 5.428, 8.828], [9.74, 1.616, 0.46], [5.498, 1.66, 7.151], [9.307, 5.609, 3.277], [0.029, 9.468, 7.323], [8.947, 6.006, 0.197], [0.78, 1.27, 5.861], [7.173, 7.583, 2.241], [3.91, 0.975, 10.095], [3.7, 8.206, 5.009], [5.075, 4.383, 8.915]]}}, "structure_relaxed_by_dft": {"cubic_cell_side_angstrom": 10.428, "positions_angstrom": {"Al": [[1.917, 10.351, 5.479], [7.375, 6.881, 0.577], [1.815, 1.875, 7.183], [8.161, 1.536, 10.058], [9.558, 3.843, 3.743], [2.962, 7.223, 1.67], [4.239, 8.154, 6.75], [10.02, 5.408, 6.403], [5.843, 6.407, 2.818], [8.97, 4.791, 9.295], [9.432, 0.865, 2.027], [4.952, 8.412, 10.062], [7.172, 2.506, 3.232], [9.284, 8.443, 6.286], [7.756, 8.868, 3.346], [4.037, 1.879, 3.926], [8.278, 6.345, 4.518], [5.26, 4.144, 1.732], [1.863, 4.52, 4.448], [6.825, 6.687, 7.842], [1.135, 5.622, 9.229], [6.241, 4.673, 4.826], [0.514, 2.481, 10.025], [0.52, 9.194, 2.961], [0.461, 6.059, 2.589], [1.879, 4.075, 1.272], [9.929, 7.563, 0.315], [1.887, 7.281, 5.359], [7.677, 9.135, 9.057], [4.112, 5.367, 9.996]], "Hf": [[5.647, 0.817, 0.809], [9.468, 0.986, 7.124], [1.613, 8.911, 8.431], [4.301, 9.237, 3.394], [2.422, 0.438, 1.121], [4.523, 0.391, 8.281], [3.879, 4.768, 7.155], [6.663, 3.258, 8.059], [6.543, 0.536, 5.781]], "O": [[3.928, 7.029, 0.174], [6.167, 5.568, 1.162], [4.125, 0.956, 2.359], [2.593, 0.213, 7.268], [1.756, 5.957, 1.262], [6.046, 9.862, 9.449], [9.163, 9.783, 2.904], [0.797, 0.44, 2.356], [2.451, 8.902, 2.199], [1.868, 2.347, 0.747], [3.402, 0.378, 4.641], [4.955, 9.321, 1.219], [3.699, 4.29, 0.95], [8.323, 5.61, 6.09], [3.052, 2.997, 7.255], [0.805, 4.146, 2.755], [7.994, 8.053, 7.612], [8.597, 8.029, 4.659], [2.461, 7.807, 7.005], [6.53, 6.385, 4.444], [6.389, 7.384, 9.563], [8.569, 3.09, 9.201], [8.497, 8.463, 0.03], [7.679, 3.909, 4.157], [5.199, 4.683, 3.375], [0.734, 7.343, 9.5], [6.151, 2.675, 1.801], [8.949, 2.228, 3.079], [0.615, 4.247, 10.269], [0.054, 7.728, 1.975], [5.365, 9.59, 6.706], [1.5, 9.984, 10.078], [10.275, 5.144, 8.11], [2.547, 5.469, 5.856], [8.397, 10.146, 5.956], [3.833, 8.864, 8.706], [8.491, 0.29, 8.788], [7.897, 2.134, 6.638], [2.988, 3.215, 4.098], [5.66, 4.148, 6.351], [0.132, 7.05, 6.079], [6.265, 9.669, 3.953], [7.475, 5.182, 8.456], [5.17, 6.706, 7.18], [6.408, 1.958, 9.632], [1.673, 6.334, 3.819], [4.338, 7.252, 2.761], [0.545, 1.951, 8.364], [7.639, 0.67, 1.199], [0.182, 4.172, 5.226], [5.867, 1.86, 4.317], [1.131, 9.013, 4.645], [2.781, 5.426, 8.816], [9.741, 1.617, 0.459], [5.511, 1.659, 7.147], [9.304, 5.612, 3.281], [0.024, 9.467, 7.31], [8.948, 5.996, 0.211], [0.783, 1.269, 5.856], [7.163, 7.59, 2.231], [3.912, 0.991, 10.089], [3.677, 8.201, 5.021], [5.071, 4.371, 8.911]]}}, "run_times": ["melt and quench on the learned potential PET-MAD-S 1.6 (with VASP's single points, to correct its pressure), 6 runs (97 to 102 atoms): 4,713 to 5,600 s each on 4 vCPUs (AMD EPYC, Intel Xeon).", "r²SCAN+rVV10 relaxation in VASP, 6 runs (97 to 102 atoms): 201 to 597 s each on 16 vCPUs (AMD EPYC, Intel Xeon).", "r²SCAN response to a field in VASP, 4 runs (97 to 102 atoms): 505 to 819 s each on 16 vCPUs (AMD EPYC, Intel Xeon).", "r²SCAN+rVV10 force constants in VASP, 4 runs (97 to 102 atoms): 558 to 640 s each on 16 vCPUs (AMD EPYC, Intel Xeon).", "r²SCAN+rVV10 elastic constants in VASP, 6 runs (97 to 102 atoms): 595 to 1,045 s each on 16 vCPUs (AMD EPYC, Intel Xeon).", "HSE06 levels in VASP, 4 runs (97 to 102 atoms): 104 to 175 s each on 16 vCPUs (AMD EPYC).", "r²SCAN optical spectrum in VASP, 4 runs (97 to 102 atoms): 304 to 731 s each on 16 vCPUs (AMD EPYC, Intel Xeon)."]}